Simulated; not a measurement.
{"formula": "Mn4Ta2O9", "space_group": "P-3c1", "property": "effective masses", "method": {"name": "r²SCAN+U without spin–orbit coupling or phonons, as the bare bands' conductivity masses, averaged over each edge's carriers at 300 K", "program": "The DFT code and BoltzTraP2 26.3.1"}, "notes": ["A carrier's mass is the harmonic mean over directions.", "The distance to the next band is the least at one k-point, among the states within 0.1 eV of the edge.", "Spin–orbit coupling on its heavy atoms can change the masses markedly.", "The moments are held in their order, which a real crystal may have lost at 300 K. Another order, even of nearly the same energy, can halve or double a heavy mass.", "These masses can depend strongly on the U, and with the same U two codes differed by a quarter in one of our tests. Real carriers in such a crystal may hop as small polarons, which are left out.", "The remaining notes are on the crystal's structure and ground state.", "In our tests on oxides of divalent Mn or Ni, the gap in r²SCAN with a U was mostly too narrow, by up to 1.8 eV.", "r²SCAN+U can choose the wrong magnetic order, or give one to a crystal that really has none."], "caution": "Some of these results are doubtful; see the notes after them.", "structure": {"cell": {"a": 5.324, "c": 14.351}, "sites": [["Mn", "4d", "1/3", "2/3", 0.0185], ["Mn", "4d", "1/3", "2/3", 0.3036], ["Ta", "4c", 0, 0, 0.1432], ["O", "6f", 0.2769, 0, 0.25], ["O", "12g", 0.0274, 0.3353, 0.9139]], "relaxed_in": "r²SCAN+U (U = 1.7 eV on Mn)", "starting_structure": "a calculated one from the Materials Project"}, "values": {"electron_mass_mₑ": 1.2, "electron_masses_by_direction_mₑ": {"in the ab plane": 1.3, "along c": 1.1}, "electron_density_of_states_mass_mₑ": 1.1, "effective_density_of_conduction_states_at_300_K_per_cm3": 2.9e+19, "conduction_bottom_at": "Γ", "distance_to_the_next_conduction_band_of_its_spin_eV": 0.16, "hole_mass_mₑ": 7.2, "hole_masses_by_direction_mₑ": {"in the ab plane": 5.2, "along c": 34}, "hole_density_of_states_mass_mₑ": 9.5, "effective_density_of_valence_states_at_300_K_per_cm3": 7.3e+20, "valence_top_at": "Γ", "distance_to_the_next_valence_band_of_its_spin_eV": 0.0}, "ground_state": {"method": "r²SCAN+U", "program": "dft", "energy_above_hull_meV_per_atom": 0, "magnetic_order": "antiferromagnetic"}, "notes_on_the_results": {"notes": ["Two bands of one spin meet at the valence top."], "on_the_method": {"known_error": "We have no test on magnets or on bands as narrow as its holes', whose masses depend strongly on the functional and the U, and whose real carriers often hop as small polarons."}}, "run_times": {"this_property": ["r²SCAN+U single point with band energies, 6 runs (30 atoms, 144 k-points, spin-polarised): from 29 s (bands at 25 k-points) to 3.8 min (bands at 320 k-points) on 16 vCPUs (AMD EPYC), summing to 10 min.", "BoltzTraP2, band interpolation and Boltzmann transport (30 atoms, 20 bands, 186 irreducible k-points): 23 s on 4 vCPUs (AMD EPYC).", "Together these used 2.7 vCPU-hours."]}}